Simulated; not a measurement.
{"series": "Mn on Ga's site in different crystals, at a charge of 0, as a scatterer of heat", "what_changes": "the host, in order of its own conductivity", "about": "These values are gathered from the members' own records, and the series may have further members that aren't given here. A pair of members is compared in the methods that have both. The methods disagree on it if two put it in opposite orders, each by more than any stated margin, and it's otherwise too close to tell if one is within that margin. Signs are counted likewise. A percentage is null where the mean size is within the margin. Agreement between methods doesn't show that they're right.", "quantities": [{"quantity": "the thermal resistivity that 1e20 defects per cm³ add at 300 K, in m K/kW", "methods_and_checks": ["Each value is from VASP's force constants in that method, our T-matrix for one defect, and phono3py's Boltzmann equation, with our own sum over the three lowest branches. HSE06 and PBEsol take part of their force constants from r²SCAN, so the three aren't independent. Scattering by free carriers is left out, and for dopants that give them the measured added resistivity is typically four times r²SCAN's. For other impurities r²SCAN's is typically off by a factor of 1.6, either way. Both missed our pass mark of 1.5. Defects nearly always lower the conductivity, so the tally of signs says little here."], "members": [{"member": "β-Ga2O3", "note": "It's at 4i (0.3412, 0, 0.1853).", "r²SCAN": 4.39, "HSE06": 2.71, "PBEsol": 2.84}, {"member": "ordered InGaZnO4", "r²SCAN": 1.12, "HSE06": 0.942, "PBEsol": 1.34}, {"member": "GaN", "r²SCAN": 3.86, "HSE06": 6.31, "PBEsol": 3.17}], "agreement": {"all methods": {"on_each_member's_sign": {"agree": 3, "disagree": 0}, "on_each_pair's_order": {"agree": 2, "disagree": 1}}, "HSE06 against r²SCAN": {"on_each_member's_sign": {"agree": 3, "disagree": 0}, "on_each_pair's_order": {"agree": 2, "disagree": 1}, "mean_difference": 0.197, "mean_absolute_difference_as_percent_of_the_mean_size": 46.0, "mean_absolute_difference_in_changes_between_members_as_percent_of_their_mean_size": 126.3}, "PBEsol against r²SCAN": {"on_each_member's_sign": {"agree": 3, "disagree": 0}, "on_each_pair's_order": {"agree": 2, "disagree": 1}, "mean_difference": -0.673, "mean_absolute_difference_as_percent_of_the_mean_size": 26.3, "mean_absolute_difference_in_changes_between_members_as_percent_of_their_mean_size": 54.1}}}, {"quantity": "the fall in the conductivity, as a mean over directions, at 300 K with 1e20 defects per cm³, in per cent", "methods_and_checks": ["Each value is from VASP's force constants in that method, our T-matrix for one defect, and phono3py's Boltzmann equation, with our own sum over the three lowest branches. HSE06 and PBEsol take part of their force constants from r²SCAN, so the three aren't independent. Scattering by free carriers is left out, and for dopants that give them the measured added resistivity is typically four times r²SCAN's. For other impurities r²SCAN's is typically off by a factor of 1.6, either way. Both missed our pass mark of 1.5. Defects nearly always lower the conductivity, so the tally of signs says little here."], "members": [{"member": "β-Ga2O3", "note": "It's at 4i (0.3412, 0, 0.1853).", "r²SCAN": 7.7, "HSE06": 4.3, "PBEsol": 4.7}, {"member": "ordered InGaZnO4", "r²SCAN": 2.7, "HSE06": 2.3, "PBEsol": 3.0}, {"member": "GaN", "r²SCAN": 47.7, "HSE06": 59.7, "PBEsol": 41.2}], "agreement": {"margin": 1.0, "all methods": {"on_each_member's_sign": {"agree": 3, "disagree": 0}, "on_each_pair's_order": {"agree": 3, "disagree": 0}}, "HSE06 against r²SCAN": {"on_each_member's_sign": {"agree": 3, "disagree": 0}, "on_each_pair's_order": {"agree": 3, "disagree": 0}, "mean_difference": 2.73, "mean_absolute_difference_as_percent_of_the_mean_size": 27.2, "mean_absolute_difference_in_changes_between_members_as_percent_of_their_mean_size": 34.2}, "PBEsol against r²SCAN": {"on_each_member's_sign": {"agree": 3, "disagree": 0}, "on_each_pair's_order": {"agree": 3, "disagree": 0}, "mean_difference": -3.07, "mean_absolute_difference_as_percent_of_the_mean_size": 16.9, "mean_absolute_difference_in_changes_between_members_as_percent_of_their_mean_size": 15.1}}}, {"quantity": "the guest's mean stiffness against being moved alone, as a change in per cent from that of the atom that it replaces", "methods_and_checks": ["Each value is from VASP's force constants in that method, our T-matrix for one defect, and phono3py's Boltzmann equation, with our own sum over the three lowest branches. HSE06 and PBEsol take part of their force constants from r²SCAN, so the three aren't independent. Scattering by free carriers is left out, and for dopants that give them the measured added resistivity is typically four times r²SCAN's. For other impurities r²SCAN's is typically off by a factor of 1.6, either way. Both missed our pass mark of 1.5."], "members": [{"member": "β-Ga2O3", "note": "It's at 4i (0.3412, 0, 0.1853).", "r²SCAN": 15.0, "HSE06": 22.0, "PBEsol": 18.0}, {"member": "ordered InGaZnO4", "r²SCAN": -7.0, "HSE06": -2.0, "PBEsol": -7.0}, {"member": "GaN", "r²SCAN": -27.0, "HSE06": -26.0, "PBEsol": -23.0}], "agreement": {"margin": 2.0, "all methods": {"on_each_member's_sign": {"agree": 2, "disagree": 0, "too_close_to_tell": 1}, "on_each_pair's_order": {"agree": 3, "disagree": 0}}, "HSE06 against r²SCAN": {"on_each_member's_sign": {"agree": 2, "disagree": 0, "too_close_to_tell": 1}, "on_each_pair's_order": {"agree": 3, "disagree": 0}, "mean_difference": 4.33, "mean_absolute_difference_as_percent_of_the_mean_size": 26.5, "mean_absolute_difference_in_changes_between_members_as_percent_of_their_mean_size": 14.3}, "PBEsol against r²SCAN": {"on_each_member's_sign": {"agree": 3, "disagree": 0}, "on_each_pair's_order": {"agree": 3, "disagree": 0}, "mean_difference": 2.33, "mean_absolute_difference_as_percent_of_the_mean_size": 14.3, "mean_absolute_difference_in_changes_between_members_as_percent_of_their_mean_size": 9.5}}}]}